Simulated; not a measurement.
{"formula": "Ca1.5Sr2.5IrO6", "space_group": "R-3c", "property": "random alloy", "of": {"alloy": "(Ca1-xSrx)4IrO6", "x": 0.625}, "method": {"name": "r²SCAN on a special quasirandom cell of 44 atoms, at 0 K and without the entropy of mixing; the gap is HSE06's without spin–orbit coupling, from that cell's highest filled level to its lowest empty one", "program": "The DFT code, and icet 4.0 for the arrangement", "known_error": "In our one test on a magnet of a 4d or 5d metal HSE06's gap was about 2 eV wider than the measured one, and in 44 magnetic insulators of 3d metals it missed by 0.7 eV on average."}, "notes": ["The gap is that of one small arrangement, whose outermost levels may lie on a few atoms, so it can differ in a larger cell.", "Without a U, r²SCAN's gap in a compound with moments on an open d shell can be several times too narrow, or missing.", "HSE06 can hold up the moments of an open d shell, and open a false gap in a compound that is really a metal, or make a real gap far too wide.", "r²SCAN can choose the wrong magnetic order for an end member, or give one to a crystal that really has none.", "Spin–orbit coupling is left out, though it is strong on Ir, and can change or remove the moments, and with them the order and any gap.", "The distances are means over each shared site's 6 or 8 nearest atoms.", "Ca is spread evenly over 2 kinds of site, though real atoms may prefer one.", "The formation energy is relative to fcc Ca, fcc Sr (ferromagnetic in r²SCAN, unlike the real metal; the moments lower that metal by about 8 meV per Sr atom), fcc Ir and O₂ molecules."], "structure": {"cell": {"a": 9.632, "c": 11.551}, "sites": [[{"Ca": 0.375, "Sr": 0.625}, "6a", 0, 0, 0.25], [{"Ca": 0.375, "Sr": 0.625}, "18e", 0.3631, 0, 0.25], ["Ir", "6b", 0, 0, 0], ["O", "36f", 0.0297, 0.1866, 0.3982]], "relaxed_in": "r²SCAN", "starting_structure": "one between the relaxed Ca4IrO6 and Sr4IrO6, both begun in the structure of Ca4IrO6, which is a measured one from the Crystallography Open Database"}, "values": {"band_gap_eV": 1.29, "mixing_energy_meV_per_atom": 3.9, "interaction_parameter_eV_per_shared_site": 0.046, "formation_energy_eV_per_atom": -2.533, "net_spin_moment_μB_per_atom": 0.09, "mean_sizes_of_spin_moments_in_atomic_spheres_μB": {"Ir": 0.46, "O": 0.05}, "density_g_per_cm3": 6.09, "volume_Å3_per_atom": 14.06, "volume_above_vegards_law_percent": 0.4, "mean_nearest_neighbour_distances_Å": {"Ca–O": 2.52, "Sr–O": 2.6}}, "ground_state": {"method": "r²SCAN", "program": "dft", "energy_above_hull_meV_per_atom": 51}, "notes_on_the_results": {"notes": ["Among measured and predicted phases the hull is of Sr3CaIrO6 (R-3c), Sr2CaIrO6 (P2_1/c), CaO (Fm-3m) and Ir, and lies 47 meV per atom below the end members in this structure, from which the mixing energy is taken.", "The cell's spins were started in the ferromagnetic order that was found for Sr4IrO6, but any on Ca as they lie in Ca4IrO6. No other start was tried, so a lower state may exist, and a real alloy's spins may be disordered. The mixing energy is taken from each end member's own lowest state, which for Ca4IrO6 is ferromagnetic.", "The structure is the supercell's average, in Ca4IrO6's symmetry, and the atoms lie up to 0.14 Å from its sites. A learned potential took the relaxation's first steps, and DFT finished it."]}, "run_times": {"this_property": ["r²SCAN single point, 3 runs (22 atoms): from 9 s (108 k-points, light settings) to 14 s (80 k-points, spin-polarised, light settings) on 4 vCPUs (AMD EPYC), summing to 35 s.", "r²SCAN single point, 23 runs (spin-polarised): from 8 s (22 atoms, 108 k-points, light settings) to 2.8 min (44 atoms, 216 k-points) on 16 vCPUs (AMD EPYC), summing to 13 min.", "r²SCAN relaxation, 6 runs (spin-polarised): from 18 s (22 atoms, 128 k-points, 5 steps) to 2.1 min (44 atoms, 72 k-points, 7 steps) on 16 vCPUs (AMD EPYC), summing to 6.3 min.", "r²SCAN single point with band energies, 4 runs (22 atoms, 320 k-points, spin-polarised): from 33 s (bands at 10 k-points) to 56 s (bands at 218 k-points) on 16 vCPUs (AMD EPYC), summing to 2.9 min.", "r²SCAN single point with density of states (22 atoms, 100 k-points, 800-point k-mesh for the density of states, spin-polarised): 75 s on 16 vCPUs (AMD EPYC).", "r²SCAN+SOC single point with density of states (22 atoms, 100 k-points, 800-point k-mesh for the density of states): 11 min on 16 vCPUs (AMD EPYC).", "r²SCAN+SOC single point with band energies, 2 runs (22 atoms, 100 k-points): 3.4 min (bands at 15 k-points) and 6.8 min (with a search for the band edges over many further k-points) on 16 vCPUs (AMD EPYC).", "The learned potential PET-MAD, first guess at the structure, which DFT may not use (22 atoms): 15 s on 4 vCPUs (Intel Xeon).", "r²SCAN single point, 3 runs (22 atoms): from 17 s (108 k-points, light settings) to 25 s (32 k-points, spin-polarised) on 4 vCPUs (Intel Xeon), summing to 64 s.", "r²SCAN single point, 26 runs (spin-polarised): from 9 s (22 atoms, 108 k-points, light settings) to 12 min (44 atoms, 180 k-points) on 16 vCPUs (Intel Xeon), summing to 32 min.", "r²SCAN relaxation, 8 runs (spin-polarised): from 20 s (22 atoms, 128 k-points, 4 steps) to 6.8 min (44 atoms, 4×4×4 k-mesh, 5 steps) on 16 vCPUs (Intel Xeon), summing to 22 min.", "r²SCAN single point with band energies, 6 runs (spin-polarised): from 31 s (22 atoms, 128 k-points, bands at 22 k-points) to 18 min (44 atoms, 180 k-points, bands at 114 k-points) on 16 vCPUs (Intel Xeon), summing to 39 min.", "The learned potential PET-OMat, relaxations of the shaken end members, with the choice of their supercell (44 atoms): 39 s on 4 vCPUs (AMD EPYC).", "icet and the learned potential PET-OMat, search for a special quasirandom structure, and its relaxation to start DFT from (44 atoms): 48 s on 4 vCPUs (AMD EPYC).", "HSE06 single point with band energies (44 atoms, 12 k-points, bands at 2 k-points, spin-polarised): 2.8 min on 32 vCPUs (Intel Xeon).", "Together these used 38 vCPU-hours.", "Of these, the runs added for a random alloy's supercell (methods run: r²SCAN, a learned potential, HSE06) used 32 vCPU-hours.", "A calculation may also rest on runs that weren't added for it.", "Its runs, timed or not, include those on its pure end members."]}}